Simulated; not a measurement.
{"property": "adsorption energy", "adsorbate": "SiH3Cl", "adsorbate_name": "chlorosilane", "adsorbate_formula": "H3ClSi", "surface": "bare C54-TiSi₂(001)", "series": ["Adsorption of the chlorosilanes on bare C54-TiSi₂(001), changing the number of Cl", "Adsorption of SiH3Cl on bare silicides and aluminides, changing the compound"], "definition": "The energy of the slab with one adsorbate, less those of the relaxed clean slab and the free adsorbate, so that a negative one means binding. It has no zero-point, thermal or spin–orbit term.", "method": "Plane-wave PAW DFT, with a dipole correction and Gaussian smearing of 0.2 eV, extrapolated to none. r²SCAN+rVV10 relaxed the slabs at a cutoff of 570 eV with a shifted 2×2 mesh, and their energies are single points with a Γ-centred 3×3 mesh. rev-vdW-DF2, vdW-DF2, optB88-vdW and RPBE each relaxed the lowest structure and its references again, with no search of its own (so a looser form may be lower in it) and with the slab scaled to its own lattice, at 510 eV (570 for vdW-DF2 and optB88-vdW). The free adsorbate is in a box, at Γ with 0.01 eV of smearing. The DFT code's cutoffs are the middle of a smooth edge, and its single points have its search for lower electronic states. The slab's runs have no spin.", "slab": "The slab was cut from the bulk crystal, with 4 atomic layers. The lowest 2 are held at the bulk's places. Its cell has 32 Ti and 64 Si, and one adsorbate on one side, which is 0.64 per nm².", "search": "The learned potential PET-MAD with D3 and another learned potential proposed poses from 208 starts and 48 further moves. DFT took a few steps in 11 trials, and went on to relax 4. The search was for the whole molecule, and didn't look for its reactions, whose products may lie much lower. Starts were put in contact, so a barrier may lie between the gas and a structure here.", "known_errors": "This sort of face wasn't checked against measurements. On others r²SCAN+rVV10 mostly bound small adsorbates too strongly, with mean errors of 23% for atoms, radicals and CO on bare metals, 31% for other molecules there and 41% on bare conducting compounds. Against the RPA on its own structures, on Cu, Ru, Mo and TiN, r²SCAN+rVV10 bound molecules more strongly by 0.42 eV on average (44%, in 38 cases), and atoms and radicals by 0.45 eV (12%, in 17). rev-vdW-DF2 did so by 21% and 13%. In 70 random cases, two searches that were at least as thorough as this one differed by over 0.05 eV in five (by up to 1.2 eV, or about 50%), and in a sixth only one of them found a minimum with the molecule whole. So a lower structure is missed in a few per cent or more. In 25 cases, 1.3 to 2 times the area moved the energy by 0.02 eV on average (1%), and 0.19 at most. On ten metallic faces two more held layers moved CO's and O's energies by 0.06 eV on average (2%), and by 0.13 at most.", "notes": ["This four-layer slab takes a slight (2×1) distortion, which is calculated and not a measured one.", "The energies here count from a higher, metastable form."], "doubts": ["Some of these results are doubtful; see the notes after them."], "adsorption_energy_eV": {"r²SCAN+rVV10": -1.22, "rev-vdW-DF2": -1.16, "vdW-DF2": null, "optB88-vdW": -1.18, "RPBE": -0.47}, "why_null": {"vdW-DF2": "The slab doesn't keep its form in that functional, where atoms of the clean one moved by up to 1.1 Å."}, "agreement": "The 4 functionals agree on the sign. They span 0.75 eV, or 61% of r²SCAN+rVV10's value.", "lower_product_from_another_start": {"about": "So in r²SCAN+rVV10 the whole adsorbate is at best metastable. The barrier to this wasn't calculated and may be high, and other products may lie lower.", "binding": "It is split into SiH3 (bonded to the surface's Si and Ti) and Cl (bonded to the surface's Ti). Within the adsorbate 1 Si–Cl bond opened.", "energy_from_the_same_zero_eV": {"r²SCAN+rVV10": -2.46, "rev-vdW-DF2": -2.32, "vdW-DF2": null, "optB88-vdW": -2.31, "RPBE": -1.51}, "why_null": {"vdW-DF2": "The slab doesn't keep its form in that functional, where atoms of the clean one moved by up to 1.1 Å."}}, "log10_of_the_desorption_rate_per_s": {"about": "Only an estimate, which takes the binding energy for the barrier. Its prefactor of 1e15 per second is assumed, and could be off by two or three powers of ten. Each 0.1 eV of error in the energy is about another, and r²SCAN+rVV10 mostly binds too strongly, so the true rate is probably higher, and may lie outside the range. A reaction may come first.", "150 °C": {"r²SCAN+rVV10": 0, "range_over_the_functionals": [0, 9]}, "300 °C": {"r²SCAN+rVV10": 4, "range_over_the_functionals": [4, 11]}}, "in_r²SCAN+rVV10": {"geometry": {"about": "A bond here is a distance within 0.4 Å of the sum of two covalent radii, or 0.3 Å with H.", "binding": "Its Si is bonded to 1 Ti of the surface; 2 of its H are each bonded to 1 Ti of the surface.", "bonds_to_the_surface": {"adsorbate Si (which had bonds to 1 Cl and 3 H) to surface Ti": {"ang": [2.6], "bond_index_ICOBI": [0.37]}, "adsorbate H (which had bonds to 1 Si) to surface Ti": {"ang": [1.84, 1.94], "bond_index_ICOBI": [0.35, 0.24]}}, "height_of_its_lowest_Si_over_the_outermost_Si_and_Ti_ang": 2.04, "its_most_changed_bonds_free_and_adsorbed_ang": {"Si–H": [[1.477, 1.718], [1.477, 1.673], [1.477, 1.49]], "Si–Cl": [[2.053, 2.125]]}, "largest_move_in_the_slab_but_for_H_ang": {"Si": 0.34}, "shortest_distance_to_its_periodic_images_ang": 9.42}, "parts_of_the_energy_eV": {"straining_the_slab": 0.35, "straining_the_adsorbate": 2.11, "joining_the_two_in_those_shapes": -3.68}, "rVV10's_term_within_the_whole_eV": -0.28, "bader_charges_e": {"net_on_the_adsorbate's_atoms": -0.77, "at_its_closest_bonds_before_and_after": {"adsorbate Si (which had bonds to 1 Cl and 3 H)": [2.85, 1.98], "adsorbate H (which had bonds to 1 Si)": [-0.69, -0.63], "surface Ti": [1.23, 1.32]}}, "dipole_of_the_free_adsorbate_debye": 1.23, "work_function_clean_and_covered_eV": [3.84, 4.41], "d_band_centre_of_the_clean_site_from_the_fermi_level_eV": {"Ti": 0.96}, "vibrations": {"about": "Harmonic and unscaled. The slab is fixed but for atoms bonded to the adsorbate (unless 6.5 or more times as heavy as their partner), so some modes are partly the slab's. The zero-point change is with all of it fixed. The adsorbed list has only modes with over 12% of their kinetic energy on the adsorbate. Modes against the surface are rough, and those under 100 cm⁻¹ aren't listed.", "free_per_cm": [2257, 2256, 2244, 952, 952, 946, 660, 660, 545], "adsorbed_per_cm": [2146, 1440, 1392, 1111, 977, 778, 739, 660, 503, 444, 301, 209, 143, 126], "change_of_zero_point_energy_on_adsorption_eV": -0.04}, "structure": {"about": "In Å, from the slab's nearest atom, with z along the outward normal.", "cell_ang": [[12.547, 0.0, 0.0], [-1.763, 12.492, 0.0], [0.0, 0.0, 23.0]], "adsorbate": ["Si 1.68 0.60 1.89", "H 1.40 1.70 2.86", "H 3.25 1.13 1.63", "H 0.06 0.05 1.84", "Cl 2.32 -0.97 3.18"], "nearest_atoms_of_the_slab": ["Ti 0.00 0.00 0.00", "Ti 4.14 1.52 -0.05", "Si 2.46 -0.77 -0.20", "Si 1.45 2.18 -0.19", "Si 4.99 -0.96 -0.16", "Si -1.08 2.46 -0.14", "Si 3.26 4.19 -0.09", "Si 0.75 -2.83 -0.07", "Si -1.81 -2.20 -0.16", "Si -3.11 0.57 -0.18"]}}, "as_the_other_functionals_relaxed_it": {"rev-vdW-DF2": {"lattice_longer_by_percent": 0.6, "bond_from_its_Si_to_Ti_ang": 2.61}, "optB88-vdW": {"lattice_longer_by_percent": 1.0, "binding": "Its Si is bonded to 1 Ti of the surface; 2 of its H are each bonded to 1 Ti of the surface. Within the slab 2 Si–Si and 2 Si–Ti bonds opened and 1 Si–Si bond formed.", "bond_from_its_Si_to_Ti_ang": 2.61}, "RPBE": {"lattice_longer_by_percent": 1.3, "bond_from_its_Si_to_Ti_ang": 2.63}}, "orbital_levels_from_the_vacuum_eV": {"about": "An empty level within 1.2 eV of the vacuum is left out.", "r²SCAN+rVV10": {"free_adsorbate": {"highest_filled": -8.0}}}, "notes_on_the_results": {"doubts": ["In optB88-vdW the adsorbate moved the slab otherwise than in r²SCAN+rVV10, by up to 0.9 Å."]}, "runs_below": "They are those on the slab with its adsorbate, and any that ran out of memory. The references' had like inputs, and are left out with their warnings. The first steps were stopped after six on purpose, which the DFT code can call a failure.", "run_times": ["relaxations with a learned potential, and not DFT (101 atoms): 17 s on one shared H100.", "search for poses with the learned potential PET-MAD-S 1.6.0 and D3 (101 atoms): 1,057 s on 16 vCPUs (AMD EPYC).", "r²SCAN+rVV10 first steps from several poses in the DFT code, 4 runs (101 atoms): 203 to 894 s each on 8 vCPUs (AMD EPYC, Intel Xeon).", "r²SCAN+rVV10 relaxation, 4 runs (101 atoms): 120 to 791 s each on 8 vCPUs (AMD EPYC, Intel Xeon).", "r²SCAN+rVV10 forces at displaced structures, for vibrations, in the DFT code (101 atoms): 4,770 s on 8 vCPUs (Intel Xeon).", "run in the DFT code that needed more memory, 2 runs: 457 to 1,402 s each on 8 vCPUs (AMD EPYC, Intel Xeon).", "r²SCAN+rVV10 single point (101 atoms): 305 s on 16 vCPUs (AMD EPYC).", "r²SCAN+rVV10 single point (101 atoms): 398 s on 8 vCPUs (AMD EPYC).", "rev-vdW-DF2 relaxation, 2 runs (101 atoms): 149 to 196 s each on 8 vCPUs (AMD EPYC).", "rev-vdW-DF2 single point, 2 runs (101 atoms): 64 to 147 s each on 8 vCPUs (AMD EPYC, Intel Xeon).", "vdW-DF2 relaxation, 2 runs (101 atoms): 408 to 525 s each on 8 vCPUs (AMD EPYC).", "vdW-DF2 single point, 2 runs (101 atoms): 113 to 160 s each on 8 vCPUs (AMD EPYC, Intel Xeon).", "optB88-vdW relaxation, 2 runs (101 atoms): 150 to 850 s each on 8 vCPUs (AMD EPYC, Intel Xeon).", "optB88-vdW single point, 2 runs (101 atoms): 123 to 306 s each on 8 vCPUs (Intel Xeon).", "RPBE relaxation, 2 runs (101 atoms): 122 to 130 s each on 8 vCPUs (AMD EPYC, Intel Xeon).", "RPBE single point, 2 runs (101 atoms): 58 to 99 s each on 8 vCPUs (AMD EPYC, Intel Xeon)."]}